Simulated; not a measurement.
{"formula": "Na3Nd2ErS6", "space_group": "C2/m", "property": "relaxed structure and formation energy", "method": {"name": "r²SCAN", "program": "our DFT code", "known_error": "On compounds of trivalent lanthanides with 4f in the core in our tests, it missed measured volumes by 1.5% and five formation enthalpies by 0.1 eV per atom on average. Its competing phases and elements may have used any of our builds. Put on one zero, their energies agreed within 0.13 meV per atom in nine of ten, but about one magnetic run in fifty ended in another state."}, "notes": ["A learned potential took the relaxation's first steps, and DFT finished it. No distortion of lower symmetry was looked for, except any that an order of spins or orbitals brings, so the crystal may be unstable against one.", "The hull is built from a list of measured and predicted phases of these elements, in the same method. Most of those were relaxed by a learned potential and then loosely by DFT, which in a few left the potential's cell as it was.", "A label such as Na1 counts that element's sites, in the structure's order.", "The formation energy is relative to bcc Na, double hcp Nd, hcp Er (taken without spin, though weak 5d moments would lower that metal by about 20 meV per atom in r²SCAN with 4f frozen) and orthorhombic S₈.", "Our list of phases has no other structure of this formula, so none was compared.", "Nd and Er are calculated as trivalent, with their 4f electrons held in the core, so those moments and levels are left out. Their PAW files are pslibrary's, regenerated with an added f projector that was set by agreement with VASP.", "Holding 4f in the core leaves false steps in formation energy from one lanthanide to the next. The energy above the hull mostly cancels these steps. A frozen 4f shell overstates the lanthanides' contraction. In our r²SCAN tests against measured cells, insulators' volumes were typically 2% too large with Pr or Nd and 1 to 2% too small with Dy to Tm, against 0.5% too large with Y, La or Lu.", "The gap in r²SCAN is usually too narrow, but the 4f levels that are left out, above all Pr's and Tb's, can really lie inside a wide gap, and make the real one narrower still."], "values": {"formation_energy_eV_per_atom": -2.099, "energy_above_hull_meV_per_atom": 6, "band_gap_eV": 2.59, "gap_is_direct": false, "least_direct_gap_eV": 2.85, "density_g_per_cm3": 4.19, "volume_Å3_per_atom": 23.7, "magnetic_order_without_4f_moments": "none", "dimensions_of_bonding": 3, "is_polar": false, "nearest_neighbours_Å": {"Er–S": 2.74, "Nd–S": 2.84, "Na–S": 2.91}, "neighbours": {"Na1": "6 S (4 at 2.91 and 2 at 3.01 Å) [NaS₆ octahedron, angles 85 to 95°]", "Na2": "6 S (4 at 2.91 and 2 at 3.00 Å) [NaS₆ octahedron, angles 85 to 94°]", "Nd": "6 S at 2.84 Å [NdS₆ octahedron, angles 85 to 93°]", "Er": "6 S at 2.74 Å [ErS₆ octahedron]", "S1": "1 Er at 2.74 Å, 2 Nd at 2.84 Å and 3 Na (2 at 2.91 and 1 at 3.01 Å)", "S2": "1 Er at 2.74 Å, 2 Nd at 2.84 Å and 3 Na (2 at 2.91 and 1 at 3.00 Å)"}, "lowest_mixture_of_other_formulas": [{"formula": "NaNdS2", "space_group": "R-3m", "share_of_atoms": 0.667, "formation_energy_eV_per_atom": -2.081, "structure_is_from": "the Materials Project"}, {"formula": "NaErS2", "space_group": "R-3m", "share_of_atoms": 0.333, "formation_energy_eV_per_atom": -2.153, "structure_is_from": "the Materials Project"}], "energy_above_that_mixture_meV_per_atom": 6}, "structure": {"cell": {"a": 7.034, "b": 12.184, "c": 7.04, "beta": 109.48}, "sites": [["Na", "2a", 0, 0, 0], ["Na", "4g", 0, 0.3336, 0], ["Nd", "4h", 0, 0.1666, 0.5], ["Er", "2d", 0, 0.5, 0.5], ["S", "4i", 0.255, 0, 0.731], ["S", "8j", 0.2387, 0.3388, 0.7326]], "relaxed_in": "r²SCAN", "before_relaxation": {"source": "a calculated one from the Alexandria database", "space_group": "C2/m", "cell": {"a": 7.054, "b": 12.218, "c": 7.096, "beta": 109.37}, "sites": [["Na", "2a", 0, 0, 0], ["Na", "4g", 0, 0.3335, 0], ["Nd", "4h", 0, 0.1666, 0.5], ["Er", "2d", 0, 0.5, 0.5], ["S", "4i", 0.2537, 0, 0.7292], ["S", "8j", 0.2384, 0.3385, 0.7308]]}}, "notes_on_the_results": {"notes": ["Through its 6 S, each Na shares edges with 6 Na, 4 Nd and 2 Er, and corners with 4 Nd and 2 Er. Through its 6 S, Nd shares edges with 6 Na, 3 Nd and 3 Er, and corners with 6 Na. Through its 6 S, Er shares edges with 6 Na and 6 Nd, and corners with 6 Na.", "No moments survive from a start with parallel spins.", "The band gap is indirect, from Γ to the zone-boundary point k = (0, 1, 0). The least direct gap lies at the zone-boundary point k = (0.5, 0.5, −0.5). Here k is in the reciprocal axes of the conventional cell."]}, "run_times": {"relaxation_and_ground_state": ["The learned potential PET-OMat, first guess at the structure, which DFT may not use (12 atoms): 9 s on 4 vCPUs (AMD EPYC).", "Our DFT code, r²SCAN single point, 2 runs (12 atoms): 18 s (36 k-points, spin-polarised) and 37 s (135 k-points) on 4 vCPUs (Intel Xeon).", "Our DFT code, r²SCAN relaxation (12 atoms, 36 k-points, 6 steps): 16 s on 4 vCPUs (Intel Xeon).", "Our DFT code, r²SCAN single point with band energies (12 atoms, 36 k-points, bands at 65 k-points): 6 s on 16 vCPUs (Intel Xeon).", "Our DFT code, r²SCAN single point with band energies, 2 runs (12 atoms, 36 k-points): 12 s (bands at 18 k-points) and 18 s (bands at 8 k-points) on 4 vCPUs.", "Together these used 8.9 vCPU-minutes."]}}